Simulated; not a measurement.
{"formula": "CdFe2Br8", "space_group": "C2/m", "property": "orbital make-up of the electronic states", "method": {"name": "r²SCAN+U+rVV10 (U = 2.5 eV on Fe), with Löwdin's projections of the states", "program": "our DFT code", "known_error": "In our tests on eleven compounds of Cr to Ni, VASP's U, which acts on other orbitals than our DFT code's, gave the d states 1 to 9 points more of the valence edge, in one made the lowest empty state another band's, and moved the d states' centre up by up to 0.4 eV and the anion's p down by up to 0.6 in the five where those were compared, while another choice of orbitals often changes a share by 10 to 60% of itself."}, "notes": ["Our DFT code projects the states on free atoms' orbitals, made orthogonal by Löwdin's method, and our own script averages over energy, so counts and shares are approximate.", "A shell's centre is the mean energy of the middle 80% of its filled states, over all its element's atoms, and its marks are the means around their 10% and 90% points. Its count includes its share of the bonds, so a formally empty shell has one too.", "In our tests against measurement (in arXiv:1505.05245 and arXiv:2007.11150), r²SCAN put the d states of Zn and Cd 1.6 to 3.2 eV too high.", "Energies are from the valence-band top, and states are counted down to −12 eV, or −17 for Cd 4d and Br 4p. A shell may have gaps between its marks, so its centre is a mean and needn't be a level. Weight in a distant band can pull a mark far out, and the centre too.", "The U lowers the filled states of the shell that it acts on and raises the empty ones, so these figures depend on its size.", "The shares of the highest filled and the lowest empty state are means over any states that are degenerate with them. Those within 0.3 eV can differ, since a flatter band nearby can outweigh that state.", "The rest of the states lies in shells that aren't named, such as most elements' outer s, or in no orbital, as between the atoms. Most metals' empty p shells aren't projected on, so their neighbours' counts and shares take in part of that weight.", "These states are calculated without spin–orbit coupling, which would split Br 4p.", "The remaining notes are on the crystal's structure and ground state.", "In our tests on five chlorides and bromides, the gap in r²SCAN with a U was up to 1.5 eV too narrow.", "r²SCAN+U+rVV10 can choose the wrong magnetic order, or give one to a crystal that really has none."], "caution": "The crystal's structure or ground state is in some doubt; see the notes after the results.", "values": {"filled_shells": {"Cd 4d": {"electrons_per_atom": 10.0, "centre_eV": -7.29, "lower_mark_eV": -7.4, "upper_mark_eV": -7.1}, "Fe 3d": {"electrons_per_atom": 5.9, "centre_eV": -5.41, "lower_mark_eV": -6.2, "upper_mark_eV": -1.4}, "Br 4p": {"electrons_per_atom": 5.5, "centre_eV": -1.47, "lower_mark_eV": -3.3, "upper_mark_eV": -0.3}}, "shares_within_0.3_eV_of_the_valence_band_top_percent": {"Br 4p": 95, "Fe 3d": 4, "Cd 4d": 1, "the rest": 1}, "shares_within_0.3_eV_of_the_conduction_band_bottom_percent": {"Fe 3d": 76, "Br 4p": 21, "the rest": 3}, "shares_of_the_highest_filled_state_percent": {"Br 4p": 97, "Fe 3d": 2}, "shares_of_the_lowest_empty_state_percent": {"Fe 3d": 73, "Br 4p": 24, "the rest": 3}}, "structure": {"cell": {"a": 13.583, "b": 7.858, "c": 6.408, "beta": 93.58}, "sites": [["Cd", "2a", 0, 0, 0], ["Fe", "4i", 0.1763, 0, 0.6249], ["Br", "4i", 0.1754, 0, 0.2548], ["Br", "4i", 0.3388, 0, 0.7476], ["Br", "8j", 0.0872, 0.2377, 0.7512]], "relaxed_in": "r²SCAN+U+rVV10 (U = 2.5 eV on Fe)", "starting_structure": "a calculated one from the Open Quantum Materials Database"}, "ground_state": {"method": "r²SCAN+U+rVV10", "program": "our DFT code", "energy_above_hull_meV_per_atom": 52, "magnetic_order": "antiferromagnetic"}, "notes_on_the_results": {"notes": ["The remaining notes are on the crystal's structure and ground state.", "The crystal's relaxation moved far from the starting structure."]}, "run_times": {"this_property": ["Our DFT code, r²SCAN+U+rVV10 single point with density of states (22 atoms, 48 k-points, 252-point k-mesh for the density of states, spin-polarised): 1.9 min on 16 vCPUs (Intel Xeon)."]}}